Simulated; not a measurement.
{"formula": "CaLa2Ni4In2", "space_group": "C2/m", "property": "electric field gradients and quadrupole couplings", "method": {"name": "r²SCAN", "program": "our DFT code", "known_error": "In our tests on 74 crystals, 83 quadrupole couplings of various elements lay typically 10% from the measured ones, and within 25% four times in five, though small ones can be far off."}, "notes": ["The gradients are for atoms at rest. Vzz is the tensor's principal value of largest size. A coupling is the size of eQVzz/h, for the isotope's tabulated quadrupole moment Q (Stone, IAEA, INDC(NDS)-0833, 2021). A site's number counts its element's sites in the structure's order.", "Spin–orbit coupling is left out, which can move the gradients at and beside In. In our tests it moved some heavy elements' by next to nothing, and Bi's in Bi₂Se₃ by over half."], "caution": "Some of these results are doubtful; see the notes after them.", "values": {"sites": {"Ca": {"Vzz_1e21_V_per_m2": -2.88, "asymmetry": 0.2, "isotope": "43Ca", "quadrupole_coupling_size_MHz": 2.84, "highest_NQR_line_MHz": 0.607}, "La": {"Vzz_1e21_V_per_m2": 6.56, "asymmetry": 0.0, "isotope": "139La", "quadrupole_coupling_size_MHz": 32.7, "highest_NQR_line_MHz": 7.0}, "Ni1": {"Vzz_1e21_V_per_m2": 5.85, "asymmetry": 0.51, "isotope": "61Ni", "quadrupole_coupling_size_MHz": 22.9, "highest_NQR_line_MHz": 12.0}, "Ni2": {"Vzz_1e21_V_per_m2": 4.77, "asymmetry": 0.01, "isotope": "61Ni", "quadrupole_coupling_size_MHz": 18.7, "highest_NQR_line_MHz": 9.33}, "In": {"Vzz_1e21_V_per_m2": 18.0, "asymmetry": 0.16, "Vzz_axis": "at 84° to its shortest bond (to Ni)", "isotope": "115In", "quadrupole_coupling_size_MHz": 335, "highest_NQR_line_MHz": 55.8}}}, "structure": {"cell": {"a": 10.415, "b": 4.355, "c": 8.462, "beta": 96.27}, "sites": [["Ca", "2a", 0, 0, 0], ["La", "4i", 0.375, 0, 0.623], ["Ni", "4i", 0.0801, 0, 0.6232], ["Ni", "4i", 0.2569, 0, 0.915], ["In", "4i", 0.325, 0, 0.2141]], "relaxed_in": "r²SCAN", "starting_structure": "a calculated one from the Open Quantum Materials Database"}, "ground_state": {"method": "r²SCAN", "program": "our DFT code", "energy_above_hull_meV_per_atom": 93, "magnetic_order": "none"}, "notes_on_the_results": {"notes": ["By Löwdin's projections, In's p orbital along the axis of Vzz holds 0.82 electrons, and the two across it 0.91 each on average. These counts move charge from anions to cations, so they compare only between sites with like neighbours, and to about 0.03 electron. In our tests an imbalance of under 0.2 electron followed the gradient poorly.", "The gradient at Ni1 and Ni2 is less sure than the known error says. In our repeats of gradients over 0.3 × 10²¹ V/m² that passed our other checks, our DFT code's and VASP's sizes differed by over a quarter at 17 of 48 sites of Ni and 12 of 44 of Ir, against 4% of all others.", "At Ca, La, Ni1 and Ni2, a coarser mesh of k-points may change the gradient by up to a quarter, or by 0.04 × 10²¹ V/m² where it is small."]}, "run_times": {"this_property": ["Our DFT code, r²SCAN single point with electric field gradients, 2 runs (9 atoms): 20 s (1,080 k-points) and 41 s (2,240 k-points) on 16 vCPUs (AMD EPYC).", "Our DFT code, r²SCAN single point (9 atoms, 480 k-points): 16 s on 16 vCPUs (AMD EPYC).", "Together these used 21 vCPU-minutes."]}}